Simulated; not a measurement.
{"formula": "AuSc6O12", "space_group": "R-3", "property": "band gap", "method": {"name": "HSE06, without phonons or spin–orbit coupling", "program": "The DFT code, with its own PAW data", "known_error": "We have no test on such magnets, and in our tests on 44 magnetic insulators of 3d metals HSE06 missed the measured gap by 0.7 eV on average."}, "notes": ["HSE06 with spin–orbit coupling isn't set up here for magnets.", "Spin–orbit coupling, which is left out, may change this gap.", "The remaining notes are on the crystal's structure and ground state.", "Without a U, r²SCAN can turn an insulating oxide or halide with moments into a metal.", "r²SCAN can give a metal moments that are too large, or that the real one lacks, and can choose the wrong order."], "values": {"band_gap_eV": 0.1, "gap_type": null, "least_direct_gap_eV": null, "band_gap_with_spin_orbit_eV": null, "sizes_of_the_largest_moments_within_atomic_spheres_μB": {"O": 0.3}}, "structure": {"cell": {"a": 9.257, "c": 8.688}, "sites": [["Au", "3a", 0, 0, 0], ["Sc", "18f", 0.0434, 0.2557, 0.6466], ["O", "18f", 0.0317, 0.2176, 0.3966], ["O", "18f", 0.0406, 0.2046, 0.8884]], "relaxed_in": "r²SCAN", "starting_structure": "a calculated one from the Alexandria database"}, "ground_state": {"method": "r²SCAN", "program": "dft", "energy_above_hull_meV_per_atom": 91, "band_gap_eV": 0.0, "band_gap_with_spin_orbit_eV": 0.0, "magnetic_order": "ferromagnetic"}, "notes_on_the_results": {"notes": ["By itself the majority spin has a gap of 3.67 eV, and the minority spin one of 0.10.", "The band edges were sought over the whole zone, but the least direct gap wasn't.", "HSE06's state is the lowest that the DFT code found in a search among other orbitals, spin states and valences, in the ground state's cell and magnetic order.", "It lies 0.2 meV per atom below the state that HSE06 reaches without a search, which has no gap.", "So the result hangs on a very small difference in energy.", "Atoms of O whose moments are alike in size in r²SCAN, at about 0.14 μB, have from 0.09 to 0.30 μB in it.", "Its electrons have less symmetry than the structure, which wasn't relaxed in that state.", "A distortion would probably widen the gap.", "The search can miss a lower state, and doesn't try orders of the charges or orbitals that need a larger cell.", "The gap is from a k-mesh of 81 points, and is 2% wider on one of 288.", "The remaining notes are on the crystal's structure and ground state.", "The ground state's Fermi level lies about 0.2 eV below a gap of about 2.2 eV, with 1 hole between them for every 19 atoms."]}, "run_times": {"this_property": ["HSE06 single point (19 atoms, 81 k-points, spin-polarised): 2.3 min on 16 vCPUs (Intel Xeon).", "HSE06 search for a lower state of the electrons (19 atoms, 81 k-points, spin-polarised): 44 min on 16 vCPUs (Intel Xeon).", "HSE06 single point with a search for the band edges (19 atoms, 81 k-points, spin-polarised): 5.9 min on 16 vCPUs (Intel Xeon).", "HSE06 single point with a search for the band edges, on a denser k-mesh (19 atoms, 288 k-points, spin-polarised): 28 min on 16 vCPUs (Intel Xeon).", "Together these used 21 vCPU-hours."]}}